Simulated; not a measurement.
{"formula": "CsIn3F10", "space_group": "Pmma", "property": "infrared spectrum", "method": {"name": "r²SCAN, from the harmonic vibrations at Γ and the Born charges", "program": "dft", "known_error": "In our tests of r²SCAN on 200 measured infrared and Raman lines of 41 crystals, half of the frequencies were within 1.6% and nine in ten within 7%, soft ones worst, but no intensity was compared with a measurement."}, "notes": ["By symmetry, the optical modes are 10Ag + 7B1g + 9B2g + 10B3g, seen in Raman spectra alone; 14B1u + 10B2u + 13B3u, seen in infrared spectra alone; and 8Au, seen in neither.", "Only a few kinds of bond are examined in naming a mode's motion, so it may also stretch others.", "The lines are at their harmonic, transverse frequencies. Stability away from Γ wasn't calculated. Intensities are areas, averaged over directions and for a mole of the formula as it's written. A relative one has the largest as 100, and is null where symmetry forbids the line. Brackets give the direction of the field that is absorbed. Only the main shares of the kinetic energy are given.", "The remaining notes are on the crystal's structure and ground state.", "The gap of a halide in r²SCAN is typically 25 to 35% too narrow, by our tests."], "caution": "Some of these results are doubtful; see the notes after them.", "structure": {"cell": {"a": 8.142, "b": 7.778, "c": 6.822}, "sites": [["Cs", "2e", 0.25, 0, 0.0219], ["In", "2b", 0, 0.5, 0], ["In", "4h", 0, 0.2302, 0.5], ["F", "2d", 0, 0.5, 0.5], ["F", "2f", 0.25, 0.5, 0.075], ["F", "4i", 0.0286, 0, 0.6737], ["F", "4k", 0.25, 0.2207, 0.4334], ["F", "8l", 0.0445, 0.3023, 0.8032]], "relaxed_in": "r²SCAN", "starting_structure": "a calculated one from the Materials Cloud three-dimensional crystals database, as copied in the data set Massive Atomic Diversity"}, "values": {"infrared_active_lines": 37, "strongest_line_cm-1": 515, "its_intensity_km_per_mol": 460, "total_intensity_km_per_mol": 3207, "highest_polar_longitudinal_frequency_cm-1": 591, "lines": [{"frequency_cm-1": 10, "symmetry": "B3u (∥ a)", "relative_intensity": 0, "raman_active": false, "kinetic_energy": "F 58%, In 34%"}, {"frequency_cm-1": 37, "symmetry": "B3g", "relative_intensity": null, "raman_active": true, "kinetic_energy": "Cs 98%"}, {"frequency_cm-1": 42, "symmetry": "B1u (∥ c)", "relative_intensity": 0, "raman_active": false, "kinetic_energy": "F 99%"}, {"frequency_cm-1": 47, "symmetry": "B2u (∥ b)", "relative_intensity": 5, "raman_active": false, "kinetic_energy": "Cs 77%"}, {"frequency_cm-1": 54, "symmetry": "Au", "relative_intensity": null, "raman_active": false, "kinetic_energy": "In 73%, F 27%"}, {"frequency_cm-1": 61, "symmetry": "B3u (∥ a)", "relative_intensity": 1, "raman_active": false, "kinetic_energy": "Cs 58%, In 27%"}, {"frequency_cm-1": 61, "symmetry": "Ag", "relative_intensity": null, "raman_active": true, "kinetic_energy": "Cs 85%"}, {"frequency_cm-1": 63, "symmetry": "B3u (∥ a)", "relative_intensity": 1, "raman_active": false, "kinetic_energy": "In 55%, F 34%"}, {"frequency_cm-1": 72, "symmetry": "B3g", "relative_intensity": null, "raman_active": true, "kinetic_energy": "F 95%"}, {"frequency_cm-1": 72, "symmetry": "B1g", "relative_intensity": null, "raman_active": true, "kinetic_energy": "In 67%, F 33%"}, {"frequency_cm-1": 78, "symmetry": "B1u (∥ c)", "relative_intensity": 11, "raman_active": false, "kinetic_energy": "F 73%, Cs 23%"}, {"frequency_cm-1": 81, "symmetry": "B2g", "relative_intensity": null, "raman_active": true, "kinetic_energy": "Cs 95%"}, {"frequency_cm-1": 83, "symmetry": "B1u (∥ c)", "relative_intensity": 1, "raman_active": false, "kinetic_energy": "Cs 54%, F 29%, In 17%"}, {"frequency_cm-1": 92, "symmetry": "B3u (∥ a)", "relative_intensity": 0, "raman_active": false, "kinetic_energy": "F 64%, In 35%"}, {"frequency_cm-1": 97, "symmetry": "B3u (∥ a)", "relative_intensity": 0, "raman_active": false, "kinetic_energy": "F 57%, In 42%"}, {"frequency_cm-1": 102, "symmetry": "B1u (∥ c)", "relative_intensity": 18, "raman_active": false, "kinetic_energy": "F 71%, In 29%"}, {"frequency_cm-1": 110, "symmetry": "Ag", "relative_intensity": null, "raman_active": true, "kinetic_energy": "F 85%"}, {"frequency_cm-1": 111, "symmetry": "B3g", "relative_intensity": null, "raman_active": true, "kinetic_energy": "F 53%, In 47%"}, {"frequency_cm-1": 112, "symmetry": "B2g", "relative_intensity": null, "raman_active": true, "kinetic_energy": "F 95%"}, {"frequency_cm-1": 112, "symmetry": "B2u (∥ b)", "relative_intensity": 0, "raman_active": false, "kinetic_energy": "F 75%, In 25%"}, {"frequency_cm-1": 121, "symmetry": "Ag", "relative_intensity": null, "raman_active": true, "kinetic_energy": "F 99%"}, {"frequency_cm-1": 126, "symmetry": "B1g", "relative_intensity": null, "raman_active": true, "kinetic_energy": "F 54%, In 46%"}, {"frequency_cm-1": 128, "symmetry": "B2u (∥ b)", "relative_intensity": 18, "raman_active": false, "kinetic_energy": "F 84%"}, {"frequency_cm-1": 128, "symmetry": "Au", "relative_intensity": null, "raman_active": false, "kinetic_energy": "F 90%"}, {"frequency_cm-1": 139, "symmetry": "B1u (∥ c)", "relative_intensity": 2, "raman_active": false, "kinetic_energy": "F 67%, In 33%"}, {"frequency_cm-1": 142, "symmetry": "B1g", "relative_intensity": null, "raman_active": true, "kinetic_energy": "In 54%, F 46%"}, {"frequency_cm-1": 146, "symmetry": "B3g", "relative_intensity": null, "raman_active": true, "kinetic_energy": "F 100%"}, {"frequency_cm-1": 146, "symmetry": "B2u (∥ b)", "relative_intensity": 14, "raman_active": false, "kinetic_energy": "F 95%"}, {"frequency_cm-1": 150, "symmetry": "B3u (∥ a)", "relative_intensity": 13, "raman_active": false, "kinetic_energy": "F 72%, In 28%"}, {"frequency_cm-1": 154, "symmetry": "B2g", "relative_intensity": null, "raman_active": true, "kinetic_energy": "F 100%"}, {"frequency_cm-1": 156, "symmetry": "Ag", "relative_intensity": null, "raman_active": true, "kinetic_energy": "F 88%"}, {"frequency_cm-1": 157, "symmetry": "B1u (∥ c)", "relative_intensity": 14, "raman_active": false, "kinetic_energy": "F 56%, In 42%"}, {"frequency_cm-1": 160, "symmetry": "Au", "relative_intensity": null, "raman_active": false, "kinetic_energy": "In 73%, F 27%"}, {"frequency_cm-1": 164, "symmetry": "B3g", "relative_intensity": null, "raman_active": true, "kinetic_energy": "F 51%, In 49%"}, {"frequency_cm-1": 181, "symmetry": "B2u (∥ b)", "relative_intensity": 11, "raman_active": false, "kinetic_energy": "F 55%, In 44%"}, {"frequency_cm-1": 184, "symmetry": "B3g", "relative_intensity": null, "raman_active": true, "kinetic_energy": "F 96%"}, {"frequency_cm-1": 184, "symmetry": "B1u (∥ c)", "relative_intensity": 1, "raman_active": false, "kinetic_energy": "F 82%, In 18%"}, {"frequency_cm-1": 193, "symmetry": "B3u (∥ a)", "relative_intensity": 47, "raman_active": false, "kinetic_energy": "F 77%, In 23%"}, {"frequency_cm-1": 195, "symmetry": "Ag", "relative_intensity": null, "raman_active": true, "kinetic_energy": "F 99%"}, {"frequency_cm-1": 204, "symmetry": "B2u (∥ b)", "relative_intensity": 4, "raman_active": false, "kinetic_energy": "F 99%"}, {"frequency_cm-1": 215, "symmetry": "B3u (∥ a)", "relative_intensity": 21, "raman_active": false, "kinetic_energy": "F 50%, In 50%"}, {"frequency_cm-1": 226, "symmetry": "B1u (∥ c)", "relative_intensity": 1, "raman_active": false, "kinetic_energy": "F 90%"}, {"frequency_cm-1": 233, "symmetry": "B2g", "relative_intensity": null, "raman_active": true, "kinetic_energy": "In 94%"}, {"frequency_cm-1": 236, "symmetry": "Ag", "relative_intensity": null, "raman_active": true, "kinetic_energy": "F 96%"}, {"frequency_cm-1": 249, "symmetry": "B1u (∥ c)", "relative_intensity": 2, "raman_active": false, "kinetic_energy": "F 74%, In 25%"}, {"frequency_cm-1": 251, "symmetry": "B1g", "relative_intensity": null, "raman_active": true, "kinetic_energy": "F 80%, In 20%"}, {"frequency_cm-1": 252, "symmetry": "Ag", "relative_intensity": null, "raman_active": true, "kinetic_energy": "In 69%, F 31%"}, {"frequency_cm-1": 257, "symmetry": "B3g", "relative_intensity": null, "raman_active": true, "kinetic_energy": "F 65%, In 35%"}, {"frequency_cm-1": 266, "symmetry": "Au", "relative_intensity": null, "raman_active": false, "kinetic_energy": "F 79%, In 21%"}, {"frequency_cm-1": 269, "symmetry": "B1u (∥ c)", "relative_intensity": 21, "raman_active": false, "kinetic_energy": "In 62%, F 38%"}, {"frequency_cm-1": 276, "symmetry": "B2u (∥ b)", "relative_intensity": 43, "raman_active": false, "kinetic_energy": "F 76%, In 24%"}, {"frequency_cm-1": 277, "symmetry": "B3g", "relative_intensity": null, "raman_active": true, "kinetic_energy": "In 58%, F 42%"}, {"frequency_cm-1": 280, "symmetry": "B2g", "relative_intensity": null, "raman_active": true, "kinetic_energy": "F 97%"}, {"frequency_cm-1": 297, "symmetry": "B1g", "relative_intensity": null, "raman_active": true, "kinetic_energy": "F 100%", "motion": "stretches In–F"}, {"frequency_cm-1": 298, "symmetry": "Ag", "relative_intensity": null, "raman_active": true, "kinetic_energy": "F 91%"}, {"frequency_cm-1": 299, "symmetry": "B3u (∥ a)", "relative_intensity": 0, "raman_active": false, "kinetic_energy": "F 87%"}, {"frequency_cm-1": 299, "symmetry": "B3g", "relative_intensity": null, "raman_active": true, "kinetic_energy": "F 99%", "motion": "stretches In–F"}, {"frequency_cm-1": 304, "symmetry": "B1u (∥ c)", "relative_intensity": 3, "raman_active": false, "kinetic_energy": "F 71%, In 29%"}, {"frequency_cm-1": 313, "symmetry": "B1u (∥ c)", "relative_intensity": 45, "raman_active": false, "kinetic_energy": "F 52%, In 48%"}, {"frequency_cm-1": 332, "symmetry": "B3u (∥ a)", "relative_intensity": 5, "raman_active": false, "kinetic_energy": "F 87%"}, {"frequency_cm-1": 340, "symmetry": "B1u (∥ c)", "relative_intensity": 39, "raman_active": false, "kinetic_energy": "F 81%, In 19%"}, {"frequency_cm-1": 357, "symmetry": "Au", "relative_intensity": null, "raman_active": false, "kinetic_energy": "F 95%", "motion": "stretches In–F"}, {"frequency_cm-1": 386, "symmetry": "B2u (∥ b)", "relative_intensity": 79, "raman_active": false, "kinetic_energy": "F 91%", "motion": "stretches In–F"}, {"frequency_cm-1": 397, "symmetry": "B2g", "relative_intensity": null, "raman_active": true, "kinetic_energy": "F 100%", "motion": "stretches In–F"}, {"frequency_cm-1": 449, "symmetry": "B2g", "relative_intensity": null, "raman_active": true, "kinetic_energy": "F 98%", "motion": "stretches In–F"}, {"frequency_cm-1": 456, "symmetry": "Au", "relative_intensity": null, "raman_active": false, "kinetic_energy": "F 93%", "motion": "stretches In–F"}, {"frequency_cm-1": 458, "symmetry": "Ag", "relative_intensity": null, "raman_active": true, "kinetic_energy": "F 97%", "motion": "stretches In–F"}, {"frequency_cm-1": 459, "symmetry": "B1g", "relative_intensity": null, "raman_active": true, "kinetic_energy": "F 98%", "motion": "stretches In–F"}, {"frequency_cm-1": 462, "symmetry": "B3g", "relative_intensity": null, "raman_active": true, "kinetic_energy": "F 99%", "motion": "stretches In–F"}, {"frequency_cm-1": 472, "symmetry": "B3u (∥ a)", "relative_intensity": 0, "raman_active": false, "kinetic_energy": "F 89%", "motion": "stretches In–F"}, {"frequency_cm-1": 476, "symmetry": "B1u (∥ c)", "relative_intensity": 73, "raman_active": false, "kinetic_energy": "F 89%", "motion": "stretches In–F"}, {"frequency_cm-1": 482, "symmetry": "Au", "relative_intensity": null, "raman_active": false, "kinetic_energy": "F 92%", "motion": "stretches In–F"}, {"frequency_cm-1": 483, "symmetry": "B2u (∥ b)", "relative_intensity": 20, "raman_active": false, "kinetic_energy": "F 92%", "motion": "stretches In–F"}, {"frequency_cm-1": 493, "symmetry": "B3u (∥ a)", "relative_intensity": 35, "raman_active": false, "kinetic_energy": "F 90%", "motion": "stretches In–F"}, {"frequency_cm-1": 513, "symmetry": "B1g", "relative_intensity": null, "raman_active": true, "kinetic_energy": "F 90%", "motion": "stretches In–F"}, {"frequency_cm-1": 515, "symmetry": "B3u (∥ a)", "relative_intensity": 100, "raman_active": false, "kinetic_energy": "F 90%", "motion": "stretches In–F"}, {"frequency_cm-1": 532, "symmetry": "Ag", "relative_intensity": null, "raman_active": true, "kinetic_energy": "F 99%", "motion": "stretches In–F"}, {"frequency_cm-1": 541, "symmetry": "B2g", "relative_intensity": null, "raman_active": true, "kinetic_energy": "F 100%", "motion": "stretches In–F"}, {"frequency_cm-1": 561, "symmetry": "B2u (∥ b)", "relative_intensity": 45, "raman_active": false, "kinetic_energy": "F 95%", "motion": "stretches In–F"}, {"frequency_cm-1": 565, "symmetry": "B2g", "relative_intensity": null, "raman_active": true, "kinetic_energy": "F 100%", "motion": "stretches In–F"}, {"frequency_cm-1": 582, "symmetry": "Au", "relative_intensity": null, "raman_active": false, "kinetic_energy": "F 98%", "motion": "stretches In–F"}]}, "ground_state": {"method": "r²SCAN", "program": "dft", "energy_above_hull_meV_per_atom": 0, "magnetic_order": "none"}, "notes_on_the_results": {"notes": ["The Born charges, as means over directions and each element's atoms, are 1.35 for Cs, 3.35 for In and −1.14 for F. A line's dipole needn't follow from the mean Born charges, since their principal values run from −1.88 to −0.65 for F.", "The polar mode at 10 cm⁻¹ is so soft that a small error in the forces would move it far.", "The lowest vibration at Γ, at 10 cm⁻¹, is too near zero to tell whether the crystal would distort."]}, "run_times": {"this_property": ["r²SCAN DFPT Γ-point phonons, permittivity and Born charges with their ground state (28 atoms, 24 k-points, further k-points of its own for the field's response): 66 s on 16 vCPUs (AMD EPYC)."]}}